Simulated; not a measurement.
{"formula": "SnGeS2", "space_group": "Pmn2_1", "property": "spin–orbit splittings at the band edges", "method": {"name": "r²SCAN with spin–orbit coupling", "program": "dft", "known_error": "In our tests on 11 semiconductors with no atom heavier than tellurium, r²SCAN's split-off energies were typically 5% under the measured ones (in Carrier and Wei, arXiv:cond-mat/0403409), while its gaps are usually too narrow, and its spin splittings have had only one test against measurement (Sakano et al., arXiv:1205.3005)."}, "notes": ["The bands, and so the gap, were made self-consistent with spin–orbit coupling, with no atom moved.", "Coordinates of k are in the reciprocal axes of the conventional cell."], "caution": "The crystal's structure or ground state is in some doubt; see the notes after the results.", "structure": {"cell": {"a": 3.787, "b": 10.806, "c": 4.441}, "sites": [["Sn", "2a", 0, 0.1382, 0], ["Ge", "2a", 0, 0.6217, 0.242], ["S", "2a", 0, 0.4054, 0.3924], ["S", "2a", 0, 0.8975, 0.8962]], "relaxed_in": "r²SCAN+rVV10", "starting_structure": "a calculated one from the Open Quantum Materials Database"}, "values": {"r²SCAN_gap_without_the_coupling_eV": 1.08, "r²SCAN_gap_with_the_coupling_eV": 1.03, "valence_top_at": "near k = (0, 0.5, 0.43)", "conduction_bottom_at": "near k = (0.35, 0, 0)", "valence_spin_splitting_meV": 0, "conduction_spin_splitting_meV": 72}, "ground_state": {"method": "r²SCAN+rVV10", "program": "dft", "energy_above_hull_meV_per_atom": 24, "magnetic_order": "none"}, "notes_on_the_results": {"notes": ["Without the coupling, neither edge is a threefold level that lies clear of the other bands, so no split-off energy is given.", "Spins at the valence edge: the band's two branches lie within 1 meV of each other. The edge lies 0.103 Å⁻¹ from the zone-boundary point k = (0, 0.5, 0.5), where time reversal makes them meet, and 147 meV higher than the band there. That is more than the splitting, so the edge has been moved by something else, and no linear coefficient describes it.", "Spins at the conduction edge: the band's two branches lie 72 meV apart, with their spins along [0 1 0]. The edge is a valley away from the k-points at which time reversal makes them meet, so it has no linear coefficient. Of such points the band comes nearest to the edge at Γ, 191 meV higher, near which its branches part by 2αk, with α of 0.18 eV Å along [0 1 0] and next to nothing across it.", "The remaining notes are on the crystal's structure and ground state.", "At its size, the gap in r²SCAN+rVV10 is typically 20 to 40% too narrow, by our tests, and can be under half the real one."]}, "run_times": {"this_property": ["r²SCAN single point, 2 runs (8 atoms): 10 s (60 k-points) and 14 s (210 k-points) on 4 vCPUs (AMD EPYC).", "r²SCAN single point with band energies, 3 runs (8 atoms, 60 k-points): from 13 s (bands at 37 k-points) to 20 s (bands at 86 k-points) on 4 vCPUs (AMD EPYC), summing to 52 s.", "r²SCAN+SOC single point with band energies (8 atoms, 60 k-points, with a search for the band edges over many further k-points): 24 s on 16 vCPUs (AMD EPYC).", "Together these used 11 vCPU-minutes."]}}